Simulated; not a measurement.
{"formula": "InHfS2", "space_group": "P3m1", "property": "plasma frequency and Fermi velocity", "method": {"name": "r²SCAN+rVV10", "program": "The DFT code and BoltzTraP2 26.3.1", "known_error": "In our tests on 28 metals, its plasma frequencies missed the measured ones by 13% in the median and were mostly too high, most of all in the magnets Fe and FeSn, at 1.7 and 2.6 times the measured."}, "notes": ["BoltzTraP2 interpolated the bands from 290 irreducible k-points. The sums over the Fermi surface are at 300 K, without spin–orbit coupling. The plasma frequency is Drude's, unscreened. All electrons are taken to have one mean free path λ, which isn't calculated. Correlations that make electrons heavier are left out."], "values": {"plasma_frequency_eV": 4.29, "rms_fermi_velocity_1e5_m_per_s": 6.28, "resistivity_times_mean_free_path_1e-16_ohm_m2": 18.2, "lowest_plasma_frequency_eV": 1.74, "highest_plasma_frequency_eV": 5.11, "resistivity_times_mean_free_path_along_best_axis_1e-16_ohm_m2": 13.0, "resistivity_times_mean_free_path_along_worst_axis_1e-16_ohm_m2": 94.6}, "structure": {"cell": {"a": 3.533, "c": 8.744}, "sites": [["In", "1a", 0, 0, 0], ["Hf", "1b", "1/3", "2/3", 0.4998], ["S", "1a", 0, 0, 0.6724], ["S", "1c", "2/3", "1/3", 0.3281]], "relaxed_in": "r²SCAN+rVV10", "starting_structure": "a calculated one from the Alexandria database"}, "ground_state": {"method": "r²SCAN+rVV10", "program": "dft", "energy_above_hull_meV_per_atom": 58, "magnetic_order": "none"}, "notes_on_the_results": {"notes": ["The plasma frequency is 5.11 eV in the ab plane and 1.74 along c, with a root mean square of 4.29. On their own k-mesh, these sums have 0.42 states per eV and atom at the Fermi level.", "The resistivity times λ is 13.0 × 10⁻¹⁶ Ω m² in the ab plane and 94.6 along c, with a harmonic mean of 18.2."]}, "run_times": {"this_property": ["r²SCAN+rVV10 single point with band energies, 3 runs (4 atoms, 605 k-points): from 22 s (bands at 320 k-points) to 34 s (bands at 290 k-points) on 4 vCPUs (Intel Xeon), summing to 82 s.", "BoltzTraP2, band interpolation and Boltzmann transport, 2 runs (4 atoms, 2 bands): 5 s (96 irreducible k-points) and 5 s (290 irreducible k-points) on 4 vCPUs (AMD EPYC).", "Together these used 6.1 vCPU-minutes."]}}